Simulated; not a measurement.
{"formula": "CrFe14Al", "space_group": "P4/mmm", "property": "orbital make-up of the electronic states", "method": {"name": "r²SCAN, with Löwdin's projections of the states", "program": "our DFT code", "known_error": "In our tests on 61 crystals, our DFT code and VASP agreed within 0.05 eV on a centre and 1 point on a share nine times in ten, but another choice of orbitals often changes a share by 10 to 60% of itself, and typically moves a centre by 0.1 eV, or by 0.3 for an early metal's d and 0.7 for a metal's p."}, "notes": ["Our DFT code projects the states on free atoms' orbitals, made orthogonal by Löwdin's method, and our own script averages over energy, so counts and shares are approximate.", "A shell's centre is the mean energy of the middle 80% of its filled states, over all its element's atoms, and its marks are the means around their 10% and 90% points. Its count includes its share of the bonds, so a formally empty shell has one too.", "Energies are from the Fermi level, and states are counted down to −12 eV, or −17 for Cr 3d and Al 3p. A shell may have gaps between its marks, so its centre is a mean and needn't be a level. Weight in a distant band can pull a mark far out, and the centre too.", "Densities of states are of both spins, and are converged to about 5%, except beside narrow peaks and in dips. Those at the Fermi level are averaged over about 0.1 eV, so beside a steep edge they take in its tail.", "The rest of the states lies in shells that aren't named, such as most elements' outer s, or in no orbital, as between the atoms. Most metals' empty p shells aren't projected on, so their neighbours' counts and shares take in part of that weight.", "The remaining notes are on the crystal's structure and ground state.", "r²SCAN puts the magnetic metals Cr, Fe and Co too low in energy beside many of their compounds, so one that has been made can seem unstable, most of all where that element is among its competing phases.", "r²SCAN can give a metal moments that are too large, or that the real one lacks, and can choose the wrong order."], "structure": {"cell": {"a": 5.745, "c": 5.755}, "sites": [["Cr", "1a", 0, 0, 0], ["Fe", "1b", 0, 0, 0.5], ["Fe", "1d", 0.5, 0.5, 0.5], ["Fe", "2e", 0, 0.5, 0.5], ["Fe", "2f", 0, 0.5, 0], ["Fe", "8r", 0.2486, 0.2486, 0.2549], ["Al", "1c", 0.5, 0.5, 0]], "relaxed_in": "r²SCAN", "starting_structure": "a calculated one from the Alexandria database"}, "values": {"filled_shells": {"Cr 3d": {"electrons_per_atom": 5.0, "centre_eV": -3.13, "lower_mark_eV": -4.5, "upper_mark_eV": -1.2}, "Fe 3d": {"electrons_per_atom": 6.8, "centre_eV": -2.52, "lower_mark_eV": -4.6, "upper_mark_eV": -0.9}, "Al 3p": {"electrons_per_atom": 2.9, "centre_eV": -3.71, "lower_mark_eV": -6.4, "upper_mark_eV": -1.0}}, "states_at_the_fermi_level_per_eV_per_atom": 0.6, "mean_states_per_eV_per_atom_in_ranges_from_the_fermi_level": {"−1.5 to 0 eV": 1.16, "−0.3 to 0 eV": 0.55, "0 to 0.3 eV": 0.53, "0 to 1.5 eV": 0.67}, "shares_at_the_fermi_level_percent": {"Fe 3d": 76, "Cr 3d": 7, "Al 3p": 3, "the rest": 14}, "states_at_the_fermi_level_per_eV_per_atom_of_its_element": {"Cr 3d": 0.64, "Fe 3d": 0.53, "Al 3p": 0.25}}, "ground_state": {"method": "r²SCAN", "program": "our DFT code", "energy_above_hull_meV_per_atom": 20, "magnetic_order": "ferrimagnetic"}, "notes_on_the_results": {"notes": ["Within 1.5 eV of the Fermi level the density of states, per eV and atom and averaged over about 0.1 eV, is highest (1.81) at the lower end of that range. Within 1.5 eV of the Fermi level it is lowest (0.49) at +0.15 eV."]}, "run_times": {"this_property": ["Our DFT code, r²SCAN single point with density of states (16 atoms, 6×6×6 k-mesh, 12×12×12 k-mesh for the density of states, spin-polarised): 83 s on 16 vCPUs (Intel Xeon)."]}}